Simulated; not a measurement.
{"formula": "TiAu6Al2", "space_group": "Fmmm", "property": "Mössbauer parameters", "of": {"nucleus": "197Au"}, "method": {"name": "r²SCAN", "program": "dft", "known_error": "Those of linear gold(I) were 11 to 38% too small, and those of square-planar gold(III) up to 1.9 mm/s off, most of all where the measured one is near zero."}, "notes": ["Spin–orbit coupling is left out, which can move the gradients at and beside Au. In our tests it moved some heavy elements' by next to nothing, and Bi's in Bi₂Se₃ by over half.", "The line was fitted to shifts from −1.47 to +2.45 mm/s, so one outside that range may be further off."], "values": {"sites": {"Au1": {"isomer_shift_mm_per_s": null, "quadrupole_splitting_mm_per_s": -1.68, "Vzz_1e21_V_per_m2": -14.5, "asymmetry": 0.73, "Vzz_axis": "along b (along its bonds to Au and Ti)"}, "Au2": {"isomer_shift_mm_per_s": null, "quadrupole_splitting_mm_per_s": -1.76, "Vzz_1e21_V_per_m2": -16.6, "asymmetry": 0.02, "Vzz_axis": "at 18° to its shortest bond (to Au)"}}}, "structure": {"cell": {"a": 4.76, "b": 8.613, "c": 14.506}, "sites": [["Ti", "4a", 0, 0, 0], ["Au", "8h", 0, 0.3364, 0], ["Au", "16m", 0, 0.1586, 0.1686], ["Al", "8i", 0, 0, 0.3383]], "relaxed_in": "r²SCAN", "starting_structure": "a guess, made by putting other elements into another crystal's structure, and relaxing or resizing it with learned potentials"}, "ground_state": {"method": "r²SCAN", "program": "dft", "energy_above_hull_meV_per_atom": 8, "magnetic_order": "none"}, "notes_on_the_results": {"notes": ["The parameters are for atoms at rest. Velocities are for the γ ray of 77.3 keV. The splitting has the sign of eQVzz, for the ground level's tabulated quadrupole moment Q of +547 mb (Stone, IAEA, INDC(NDS)-0833, 2021). A site's number counts its element's sites in the structure's order.", "At Au1 the isomer shift comes out as +3.15 mm/s.", "At Au2 the isomer shift comes out as +1.99 mm/s.", "By Löwdin's projections in the DFT code, Au1's d orbitals hold 9.61 electrons, and dxy + dx²−y² − (dxz + dyz)/2 − dz² is +0.04, with z along the axis of Vzz; Au2's d orbitals hold 9.64 electrons, and dxy + dx²−y² − (dxz + dyz)/2 − dz² is +0.02, with z along the axis of Vzz. These counts move charge from anions to cations, so they compare only between sites with like neighbours, and to about 0.03 electron. A positive imbalance makes Vzz more positive, but uneven p orbitals, which aren't counted, often outweigh it.", "The isomer shift is against a source in Pt, from the density at the nucleus by a straight line that is fitted to the measured shifts of 12 sites. It misses those by nearly a fifth of their range, so the shift isn't given as a value."]}, "run_times": {"this_property": ["r²SCAN single point with electric field gradients (9 atoms, 2,592 k-points): 4.4 min on 4 vCPUs (Intel Xeon).", "r²SCAN single point with electric field gradients on a coarser k-mesh as a check (9 atoms, 1,500 k-points): 2.1 min on 4 vCPUs (Intel Xeon).", "r²SCAN single point (9 atoms, 648 k-points): 30 s on 4 vCPUs (AMD EPYC).", "Together these used 28 vCPU-minutes."]}}